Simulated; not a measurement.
{"formula": "Ta2FeB2", "space_group": "P4/mbm", "property": "shifts of the vibrations at Γ with pressure", "method": {"name": "harmonic modes at Γ, from force constants by displacements in r²SCAN, in cells with 2% less and more volume, with the shape and atoms relaxed, in the same magnetic order", "program": "The DFT code, with our own scripts for the modes and their slopes", "known_error": "In our only test on a metal, Sb, the slope was nearly twice the measured one, while in 14 insulators without moments, half of 62 measured slopes, all under 10 cm⁻¹ per GPa, were met within 0.4."}, "notes": ["A Grüneisen parameter is −d ln ν/d ln V, and a slope is that times the frequency over the bulk modulus, both at zero pressure and 0 K.", "In our tests, two codes' Grüneisen parameters differed by up to 0.15 for lines above 170 cm⁻¹, and mostly by up to 0.4 for those from 90 to 150, and none under 90 was compared. For a line near 90 cm⁻¹ that pressure softens fast, they were −5.9 and −4.4.", "In our tests on 20 non-magnetic metals in r²SCAN, 1.5 times the k-points along each axis changed the highest line's Grüneisen parameter by 3% or less in 18, and by 10 and 14% in the other two.", "The k-points can move a metal's low modes far: in our tests a denser mesh raised one by half in one metal, and made a large imaginary one real in another.", "The values leave out spin–orbit coupling.", "The remaining notes are on the crystal's structure and ground state.", "r²SCAN can give a metal moments that are too large, or that the real one lacks, and can choose the wrong order."], "caution": "Some of these results are doubtful; see the notes after them.", "structure": {"cell": {"a": 5.884, "c": 3.252}, "sites": [["Ta", "4g", 0.1811, 0.6811, 0], ["Fe", "2b", 0, 0, 0.5], ["B", "4h", 0.3916, 0.8916, 0.5]], "relaxed_in": "r²SCAN", "starting_structure": "a calculated one from the Materials Project"}, "values": {"highest_mode_slope_cm-1_per_GPa": 3.3, "highest_mode_gruneisen_parameter": 1.2, "least_gruneisen_parameter_of_modes_from_50_cm-1": 1.1, "modes": [{"frequency_cm-1": 126, "symmetry": "B1g", "allowed_in": "Raman", "gruneisen_parameter": 1.1, "slope_cm-1_per_GPa": 0.5, "kinetic_energy_and_motion": "Ta 98%"}, {"frequency_cm-1": 157, "symmetry": "B1u", "allowed_in": "neither Raman nor infrared", "gruneisen_parameter": 1.7, "slope_cm-1_per_GPa": 1.0, "kinetic_energy_and_motion": "Ta 100%"}, {"frequency_cm-1": 161, "symmetry": "Eg", "allowed_in": "Raman", "gruneisen_parameter": 1.7, "slope_cm-1_per_GPa": 1.0, "kinetic_energy_and_motion": "Ta 100%"}, {"frequency_cm-1": 171, "symmetry": "A1g", "allowed_in": "Raman", "gruneisen_parameter": 1.5, "slope_cm-1_per_GPa": 0.9, "kinetic_energy_and_motion": "Ta 99%"}, {"frequency_cm-1": 175, "symmetry": "Eu", "allowed_in": "infrared", "gruneisen_parameter": 1.4, "slope_cm-1_per_GPa": 0.9, "kinetic_energy_and_motion": "Ta 91%"}, {"frequency_cm-1": 193, "symmetry": "A2g", "allowed_in": "neither Raman nor infrared", "gruneisen_parameter": 1.42, "slope_cm-1_per_GPa": 1.0, "kinetic_energy_and_motion": "Ta 99%"}, {"frequency_cm-1": 219, "symmetry": "B2g", "allowed_in": "Raman", "gruneisen_parameter": 1.65, "slope_cm-1_per_GPa": 1.3, "kinetic_energy_and_motion": "Ta 100%"}, {"frequency_cm-1": 222, "symmetry": "A2u", "allowed_in": "infrared", "gruneisen_parameter": 1.58, "slope_cm-1_per_GPa": 1.3, "kinetic_energy_and_motion": "Fe 87%"}, {"frequency_cm-1": 236, "symmetry": "A1u", "allowed_in": "neither Raman nor infrared", "gruneisen_parameter": 1.48, "slope_cm-1_per_GPa": 1.3, "kinetic_energy_and_motion": "Fe 100%"}, {"frequency_cm-1": 252, "symmetry": "Eu", "allowed_in": "infrared", "gruneisen_parameter": 1.67, "slope_cm-1_per_GPa": 1.6, "kinetic_energy_and_motion": "Fe 96%"}, {"frequency_cm-1": 262, "symmetry": "Eu", "allowed_in": "infrared", "gruneisen_parameter": 1.82, "slope_cm-1_per_GPa": 1.8, "kinetic_energy_and_motion": "Fe 81%, Ta 19%"}, {"frequency_cm-1": 480, "symmetry": "Eu", "allowed_in": "infrared", "gruneisen_parameter": 1.67, "slope_cm-1_per_GPa": 3.0, "kinetic_energy_and_motion": "B 94%; shifts B₂ groups"}, {"frequency_cm-1": 517, "symmetry": "B1g", "allowed_in": "Raman", "gruneisen_parameter": 1.41, "slope_cm-1_per_GPa": 2.7, "kinetic_energy_and_motion": "B 98%; turns B₂ groups"}, {"frequency_cm-1": 524, "symmetry": "A2g", "allowed_in": "neither Raman nor infrared", "gruneisen_parameter": 1.38, "slope_cm-1_per_GPa": 2.7, "kinetic_energy_and_motion": "B 99%; turns B₂ groups"}, {"frequency_cm-1": 556, "symmetry": "Eu", "allowed_in": "infrared", "gruneisen_parameter": 1.44, "slope_cm-1_per_GPa": 3.0, "kinetic_energy_and_motion": "B 99%; shifts B₂ groups"}, {"frequency_cm-1": 579, "symmetry": "A2u", "allowed_in": "infrared", "gruneisen_parameter": 1.71, "slope_cm-1_per_GPa": 3.6, "kinetic_energy_and_motion": "B 95%; shifts B₂ groups"}, {"frequency_cm-1": 584, "symmetry": "Eg", "allowed_in": "Raman", "gruneisen_parameter": 1.55, "slope_cm-1_per_GPa": 3.3, "kinetic_energy_and_motion": "B 100%; turns B₂ groups"}, {"frequency_cm-1": 586, "symmetry": "B1u", "allowed_in": "neither Raman nor infrared", "gruneisen_parameter": 1.54, "slope_cm-1_per_GPa": 3.3, "kinetic_energy_and_motion": "B 100%; shifts B₂ groups"}, {"frequency_cm-1": 705, "symmetry": "A1g", "allowed_in": "Raman", "gruneisen_parameter": 1.27, "slope_cm-1_per_GPa": 3.3, "kinetic_energy_and_motion": "B 99%; stretches B–B"}, {"frequency_cm-1": 744, "symmetry": "B2g", "allowed_in": "Raman", "gruneisen_parameter": 1.2, "slope_cm-1_per_GPa": 3.3, "kinetic_energy_and_motion": "B 100%; stretches B–B"}], "bulk_modulus_GPa": 271, "percent_change_of_axes_for_1_percent_of_volume": {"a": 0.36, "c": 0.29}}, "ground_state": {"method": "r²SCAN", "program": "dft", "energy_above_hull_meV_per_atom": 0, "magnetic_order": "antiferromagnetic"}, "notes_on_the_results": {"notes": ["If it's really a metal, free electrons largely hide the infrared lines.", "A separate calculation of its harmonic spectrum, by frozen waves, found no imaginary mode at its own wavevectors."]}, "run_times": {"this_property": ["r²SCAN relaxation in a fixed cell, 5 runs (10 atoms, 784 k-points, spin-polarised): from 13 s (1 step) to 35 s (4 steps) on 16 vCPUs (AMD EPYC), summing to 1.7 min.", "r²SCAN finite-difference Γ-point phonons with their ground state, 3 runs (10 atoms, 784 k-points, spin-polarised): 7.3 to 7.9 min each on 16 vCPUs (AMD EPYC), summing to 23 min.", "Together these used 6.5 vCPU-hours."]}}